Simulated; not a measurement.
{"formula": "Sr2CaAu4Ga3", "space_group": "P-4m2", "property": "Bader charges", "method": {"name": "r²SCAN, with Bader's analysis of the density", "program": "our DFT code", "known_error": "In our tests on over 100 crystals, our DFT code's and VASP's mean charges of an element differed by 0.01 e in the median, and by about 0.3 e at most, in perchlorates, where our DFT code's match a calculation with all the electrons."}, "notes": ["Sites are numbered by element in the order of the structure's list, and are given only where an element's atoms differ by 0.05 e or more.", "A Bader charge is not an oxidation state: in a salt it's usually smaller, and in an alloy it also counts how the atoms share the space.", "Our own script averages the atoms' charges, and gives any maximum of the density on a bond between two like atoms of a non-metal or metalloid to those atoms.", "Electrons between the atoms, as in an electride, count as an atom's unless the density has a maximum there.", "The values leave out spin–orbit coupling."], "structure": {"cell": {"a": 4.546, "c": 11.228}, "sites": [["Sr", "2g", 0, 0.5, 0.274], ["Ca", "1a", 0, 0, 0], ["Au", "1c", 0.5, 0.5, 0.5], ["Au", "1d", 0, 0, 0.5], ["Au", "2g", 0, 0.5, 0.8432], ["Ga", "1b", 0.5, 0.5, 0], ["Ga", "2g", 0, 0.5, 0.6162]], "relaxed_in": "r²SCAN", "starting_structure": "a calculated one from the Alexandria database"}, "values": {"mean_charges_e": {"Sr": 1.43, "Ca": 1.34, "Au": -1.16, "Ga": 0.14}, "charges_of_unlike_sites_e": {"Au1": -0.91, "Au2": -0.91, "Au3": -1.41, "Ga1": -0.23, "Ga2": 0.33}, "mean_basin_volumes_Å3": {"Sr": 19.9, "Ca": 14.0, "Au": 29.9, "Ga": 19.5}}, "ground_state": {"method": "r²SCAN", "program": "our DFT code", "energy_above_hull_meV_per_atom": 73, "magnetic_order": "none"}, "run_times": {"this_property": ["Our DFT code, r²SCAN single point with Bader charges (10 atoms, 384 k-points): 43 s on 4 vCPUs (AMD EPYC)."]}}